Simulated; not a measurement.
{"formula": "La2Be2O5", "space_group": "C2/c", "property": "electric field gradients and quadrupole couplings", "method": {"name": "r²SCAN", "program": "dft", "known_error": "In our tests on 74 crystals, 83 quadrupole couplings of various elements lay typically 10% from the measured ones, and within 25% four times in five, though small ones can be far off."}, "notes": ["The gradients are for atoms at rest. Vzz is the tensor's principal value of largest size. A coupling is the size of eQVzz/h, for the isotope's tabulated quadrupole moment Q (Stone, IAEA, INDC(NDS)-0833, 2021). A site's number counts its element's sites in the structure's order.", "The remaining notes are on the crystal's structure and ground state.", "The gap in r²SCAN is typically 20 to 30% too narrow, by our tests."], "values": {"sites": {"La": {"Vzz_1e21_V_per_m2": 17.0, "asymmetry": 0.69, "Vzz_axis": "at 78° to its shortest bond (to O)", "isotope": "139La", "quadrupole_coupling_size_MHz": 84.7, "highest_NQR_line_MHz": 17.2}, "Be": {"Vzz_1e21_V_per_m2": -0.3, "asymmetry": 0.34, "isotope": "9Be", "quadrupole_coupling_size_MHz": 0.384, "highest_NQR_line_MHz": 0.196}, "O1": {"Vzz_1e21_V_per_m2": 2.04, "asymmetry": 0.58, "isotope": "17O", "quadrupole_coupling_size_MHz": 1.26, "highest_NQR_line_MHz": 0.358}, "O2": {"Vzz_1e21_V_per_m2": 2.19, "asymmetry": 0.17, "isotope": "17O", "quadrupole_coupling_size_MHz": 1.35, "highest_NQR_line_MHz": 0.404}, "O3": {"Vzz_1e21_V_per_m2": 2.22, "asymmetry": 0.0, "isotope": "17O", "quadrupole_coupling_size_MHz": 1.37, "highest_NQR_line_MHz": 0.412}, "O4": {"Vzz_1e21_V_per_m2": -1.64, "asymmetry": 0.55, "isotope": "17O", "quadrupole_coupling_size_MHz": 1.02, "highest_NQR_line_MHz": 0.29}}}, "structure": {"cell": {"a": 7.533, "b": 7.35, "c": 7.432, "beta": 91.55}, "sites": [["La", "8f", 0.2369, 0.4646, 0.6957], ["Be", "8f", 0.0306, 0.2175, 0.9696], ["O", "4a", 0, 0, 0], ["O", "4c", 0.25, 0.25, 0], ["O", "4e", 0, 0.7492, 0.25], ["O", "8f", 0.0982, 0.3434, 0.4167]], "relaxed_in": "r²SCAN", "starting_structure": "a calculated one from the Materials Project"}, "ground_state": {"method": "r²SCAN", "program": "dft", "energy_above_hull_meV_per_atom": 10, "magnetic_order": "none"}, "run_times": {"this_property": ["r²SCAN single point with electric field gradients (18 atoms, 192 k-points): 8 s on 16 vCPUs (AMD EPYC)."]}}